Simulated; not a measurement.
{"property": "binding of a point defect to a dislocation", "host": "BAs", "host_structure": "zinc-blende", "dislocation": "90° Shockley partial", "burgers_vector": "1/6⟨112⟩, 1.95 Å long", "line": "⟨110⟩", "glide_plane": "{111}", "core": "B core", "form": "glide set, with the double-period reconstruction", "defect": "Cu in place of B", "series": ["Substitutes for B, and its vacancy, at the 90° Shockley partial (B core; double period) in BAs, by defect", "Cu in place of B at the dislocations of BAs, by dislocation"], "definition": "The defect's energy in the perfect crystal less that at its best place found at the core, each over the same cell without it, so that a positive value means attraction. The defect is defined by the atoms added and removed, and may take any shape. The main value has the Fermi level at the middle of each method's own gap, and on each side the charge that HSE06 makes stable there, among those found. The cores' own bands keep their filling.", "cell": "A periodic cell of 576 atoms, 13.5 Å long along the line, has two straight dislocations of opposite sign, joined by a ribbon of intrinsic stacking fault. Each lies 17 Å from the nearest other, and the cell was strained to cancel its mean stress, except along the line. The two cores are chemically unlike, and can carry opposite charges, which shifts each one's electrostatic potential. One dislocation takes the defect.", "method": "Plane-wave PAW DFT in our DFT code, at 0 K, with no vibrations or spin–orbit coupling. Every run has a cutoff of 330 eV (the middle of its fade, and below the program's default for many elements), with our DFT code's larger frozen core for As, and Gaussian smearing of 0.01 eV. r²SCAN relaxed the structures, at its own lattice. The values in HSE06 and a dielectric-dependent r²SCAN hybrid (10.7% exact exchange, which is 1/ε∞ in r²SCAN) are single points on those. Each supercell's energy follows our DFT code's search for lower electronic states, magnetic ones included. The reference is a perfect supercell of 576 atoms with the same length along the line. Forces are under 0.02 eV/Å, at the k-point (¼, ¼, ¼). Charged cells have Kumagai and Oba's correction, with r²SCAN's static permittivity (a mean of 9.4), and the two cells are aligned by the potential at the atoms farthest from the cores. A charge counts only where our own test finds its carriers bound to the defect, and not spread through the cell or along a core. A carrier that only a hybrid's own relaxation would trap is missed.", "search": "At the core the learned potential PET-MAD made 66 relaxations, from unlike sites and from random leaps. At each charge of the main search another learned potential relaxed 46 starts. DFT relaxed 28 structures: the lowest of those and some sites picked for their strain or bonding, and at other charges its own lowest and some with a bond opened. The perfect crystal was searched likewise, with 9 in DFT.", "known_errors": "This kind of calculation missed its small check against measurements. In Si, r²SCAN binds neutral O 44% and neutral B 90% more strongly than measured, and neutral Au 53% more weakly, though measurements average over sites. A weaker check of sites, mostly against images of nitride alloys, passed with 9 of 10: in eight cases in GaN, AlN and diamond (four from one experiment) r²SCAN puts the solute on the observed side of the core, as its size alone would, and in GaN it picks the dislocation that gathers more Al, but not the one that gathers more Mg. Binding energies in other hosts, and the charge levels, are unchecked. In 15 repeats, a cell with 1.8 times the atoms changed r²SCAN's binding by 0.025 eV (3%) on average, and by up to 0.08 eV (20%) for a charged dopant in GaAs. In 5, a longer line changed it by 0.016 eV (1%) on average. In 29 random cases, two searches from different seeds, one twice as wide and neither with exchanges of atoms, gave main values within 0.05 eV in 25. For a vacancy and an interstitial in SiC they differed by 0.6 and 0.7 eV (19 and 66%). In 6 cases the energy at some charge differed by over 0.1 eV, so the other charges and the levels are less sure. On 67 bindings in 14 semiconductors, r²SCAN in VASP differed by 0.024 eV (2%) on average, and at most by 0.18 eV (43%), for Cu in InP. That leaves out five in which VASP ended in another spin state, and those in which it gave no value. In 58 tests of r²SCAN, PBEsol and RPBE on small cells, these settings gave forces within 0.5% of those at 600 eV with the default cores.", "doubts": ["Some of these results are doubtful; see the notes after them."], "charge": {"at_the_core": 0, "in_the_perfect_crystal": -1}, "binding_energy_eV": {"r²SCAN": 1.2, "HSE06": 1.29, "dielectric-dependent r²SCAN hybrid": 1.21}, "agreement": "All find attraction. They span 0.09 eV, or 7% of their mean size.", "by_charge": {"+2": {"r²SCAN at the core": "1 B + 4 As at 2.06–2.53 Å, 0.0 μB, but not stable while the clean core is neutral, so the core itself may hold these carriers", "r²SCAN in the perfect crystal": "4 As at 2.22–2.25 Å, 0.0 μB, and metastable, as freeing carriers to a band gains 0.16 eV"}, "+1": {"r²SCAN at the core": "1 B + 4 As at 2.04–2.56 Å, 1.0 μB", "r²SCAN in the perfect crystal": "4 As at 2.22–2.25 Å, 1.0 μB", "binding_eV": {"r²SCAN": 1.68, "HSE06": 2.1}}, "0": {"r²SCAN at the core": "4 As at 2.27–2.31 Å, 0.0 μB", "r²SCAN in the perfect crystal": "4 As at 2.23 Å, 0.0 μB", "binding_eV": {"r²SCAN": 1.58, "HSE06": 1.78}}, "−1": {"r²SCAN at the core": "changes the other dislocation's bonds, probably by passing carriers to it", "r²SCAN in the perfect crystal": "4 As at 2.22–2.23 Å, 1.0 μB"}, "−2": {"r²SCAN at the core": "changes the other dislocation's bonds, probably by passing carriers to it", "r²SCAN in the perfect crystal": "4 As at 2.21 Å, 0.0 μB"}}, "charge_levels": {"about": "Transitions between the charges that count, in eV above the perfect crystal's valence edge, so with no shallow, hydrogen-like ones. HSE06 has only the charges that r²SCAN makes stable, or nearly so, in or near its gap, at the core or in the crystal. The core's are given only within the window in which the clean core stays neutral, as judged by the clean array's bands and by opening a bond to trap two carriers.", "r²SCAN": {"crystal's_gap": 1.4, "in_the_perfect_crystal": {"0/−1": 0.32, "−1/−2": 0.82}, "window": [0.11, 0.54], "at_the_core": "none found", "binding_eV_with_the_Fermi_level_at_the_window's_ends": [1.58, 1.36]}, "HSE06": {"crystal's_gap": 1.84, "in_the_perfect_crystal": {"0/−1": 0.42, "−1/−2": 1.03}, "window": [0.13, 0.98], "at_the_core": {"+1/0": 0.31}, "binding_eV_with_the_Fermi_level_at_the_window's_ends": [1.97, 1.23]}}, "by_place": {"about": "r²SCAN's binding at each unlike place that it relaxed, with the charge 0 there and in the perfect crystal.", "columns": ["x from the core's middle (Å)", "y", "the clean site's volume (% over the crystal's)", "nearest atoms", "binding (eV)"], "rows": [[0.0, -2.6, 7.9, "4 As at 2.27–2.31 Å", 1.58], [-2.0, 0.0, -4.5, "1 B + 4 As at 2.01–2.58 Å", 1.49], [-0.1, -2.5, 6.9, "4 As + 1 B at 2.28–2.79 Å", 1.48], [2.0, 0.0, -4.0, "1 B + 4 As at 2.01–2.55 Å", 1.39], [0.8, 0.1, -6.4, "1 B + 3 As at 2.01–2.37 Å", 1.13], [-0.8, 0.1, -7.5, "1 B + 3 As at 2.03–2.36 Å", 1.11], [7.9, -8.4, 0.3, "4 As at 2.22–2.24 Å", 0.1, "between the dislocations"], [2.0, 3.0, -7.7, "4 As at 2.17–2.24 Å", -0.58]]}, "structures_in_r²SCAN": {"about": "Of the main states. Atoms are given in Å from the guest, with z along the line, and at the core y normal to {111}. The crystal's nearest neighbours are 2.07 Å apart. A Löwdin charge depends on its basis, and suits only a comparison of the two places.", "clean_core": {"period_ang": 6.77, "in_6.77_ang_of_line": {"rings_of_3_4_5_or_7_atoms": {"5": 4, "7": 8}, "atoms_without_their_four_usual_neighbours": {"B bonded to 3 As and 1 B": 4}}, "shortest_and_longest_bonds_ang": {"B–As": [2.0, 2.22], "B–B": [1.79, 1.79]}, "least_and_greatest_bond_angle_deg": [91, 134]}, "at_the_core": {"ang_from_the_core's_middle": 2.6, "side": "away from the extra half-plane (stretched)", "clean_site's_Voronoi_volume_percent_over_the_crystal's": 7.9, "clean_site's_neighbours": {"As": 4}, "electron's_potential_energy_at_the_clean_site_over_the_far_atoms'_eV": 0.03, "nearest_atoms": "4 As at 2.27–2.31 Å", "ang_off_its_site": 0.21, "host_atoms_that_moved_over_0.3_bonds": 0, "Lowdin_charge_e": 0.8, "moment_added_to_the_cell_muB": 0.0, "atoms": ["Cu 0.00 0.00 0.00", "As -0.73 2.09 -0.53", "As 1.18 -0.93 1.70", "As 1.19 -0.77 -1.82", "As -2.18 -0.77 0.05", "B 0.68 2.65 0.89", "B 0.19 -0.14 3.30", "B -1.97 -2.90 0.01", "B 0.20 -0.09 -3.50", "B 1.06 -2.89 -1.72", "B -3.14 -0.14 -1.69", "B -3.13 -0.14 1.75", "B 2.35 2.71 0.23", "As 0.59 1.92 2.99", "B 1.09 -2.99 1.70", "B 3.19 -0.20 1.69", "B 3.18 -0.16 -1.73", "B -2.59 2.67 0.02"]}, "in_the_perfect_crystal": {"nearest_atoms": "4 As at 2.22–2.23 Å", "ang_off_its_site": 0.02, "host_atoms_that_moved_over_0.3_bonds": 0, "Lowdin_charge_e": 0.8, "moment_added_to_the_cell_muB": 1.0, "guest's_Hirshfeld_moment_muB": 0.23, "charge_correction_eV": 0.1, "atoms": ["Cu 0.00 0.00 0.00", "As 0.00 2.22 -0.05", "As -2.09 -0.74 0.04", "As 1.06 -0.80 1.79", "As 1.11 -0.73 -1.79", "B 0.02 -0.03 3.39", "B 0.04 -0.01 -3.39", "B -0.97 2.79 1.68", "B -2.96 -0.01 -1.68", "B 1.97 2.80 -0.02", "B -1.98 -2.79 0.01", "B 1.02 -2.78 -1.71", "B 2.97 -0.03 1.71", "B -2.99 -0.02 1.72", "B -0.98 2.83 -1.72", "B 1.02 -2.83 1.74", "B 3.01 -0.02 -1.74"]}}, "notes_on_the_results": {"doubts": ["In r²SCAN the clean cell would itself take up charge at that Fermi level, so the neutral line isn't the true reference there."]}, "run_times": ["r²SCAN relaxation of the host alone in the dipole's cell, with a search for lower electronic states, in our DFT code (576 atoms): 20 s on one H100.", "a search of a defect's sites and shapes, with the learned potential PET-MAD, 2 runs (576 atoms): 267 to 398 s each on 16 vCPUs (AMD EPYC 9755).", "r²SCAN relaxation of the defect in the dipole's cell, with a search for lower electronic states, in our DFT code, 28 runs (576 atoms): 33 to 71 s each on one H100.", "relaxations with a learned potential, and not DFT, 10 runs (576 atoms): 4 to 9 s each on one shared H100.", "r²SCAN relaxation of the host after the guest has left, in the dipole's cell, with a search for lower electronic states, in our DFT code, 2 runs (576 atoms): 21 to 22 s each on one H100.", "HSE06 single point of the defect in the dipole's cell, with a search for lower electronic states, in our DFT code, 3 runs (576 atoms): 47 to 49 s each on one H100.", "HSE06 single point of the host alone in the dipole's cell, with a search for lower electronic states, in our DFT code (576 atoms): 34 s on one H100.", "r²SCAN relaxation of carriers that the clean core traps, in the dipole's cell, with a search for lower electronic states, in our DFT code, 2 runs (576 atoms): 23 to 40 s each on one H100.", "dielectric-dependent r²SCAN hybrid single point of the defect in the dipole's cell, with a search for lower electronic states, in our DFT code (576 atoms): 54 s on one H100.", "dielectric-dependent r²SCAN hybrid single point of the host alone in the dipole's cell, with a search for lower electronic states, in our DFT code (576 atoms): 42 s on one H100.", "r²SCAN relaxation of the host alone in the perfect supercell, with a search for lower electronic states, in our DFT code (576 atoms): 20 s on one H100.", "r²SCAN relaxation of the defect in the perfect supercell, with a search for lower electronic states, in our DFT code, 9 runs (576 atoms): 29 to 80 s each on one H100.", "HSE06 single point of the defect in the perfect supercell, with a search for lower electronic states, in our DFT code, 5 runs (576 atoms): 47 to 512 s each on one H100.", "HSE06 single point of the host alone in the perfect supercell, with a search for lower electronic states, in our DFT code (576 atoms): 38 s on one H100.", "dielectric-dependent r²SCAN hybrid single point of the defect in the perfect supercell, with a search for lower electronic states, in our DFT code (576 atoms): 79 s on one H100.", "dielectric-dependent r²SCAN hybrid single point of the host alone in the perfect supercell, with a search for lower electronic states, in our DFT code (576 atoms): 47 s on one H100."]}